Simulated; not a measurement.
{"formula": "In2Nb3Cl9", "space_group": "C2/m", "property": "band gap under pressure", "method": {"name": "r²SCAN, from cells of slightly less and more volume with the shape and atoms relaxed, at 0 K", "program": "dft", "known_error": "In our tests of r²SCAN on nine mostly stiff crystals without moments, the gap's dE/d ln V was on average 1.0 eV from the measured one and its dE/dP 7 meV per GPa, though a soft crystal's error per GPa can be many times that."}, "caution": "Some of these results are doubtful; see the notes after them.", "values": {"gap_slope_with_pressure_meV_per_GPa": -54.0, "gap_slope_with_log_volume_eV": 0.67, "least_direct_gap_slope_with_log_volume_eV": 0.71, "hydrostatic_bulk_modulus_GPa": 12.5}, "structure": {"cell": {"a": 11.294, "b": 15.105, "c": 9.608, "beta": 116.26}, "sites": [["In", "8j", 0.1059, 0.1488, 0.3429], ["Nb", "4i", 0.3959, 0, 0.1322], ["Nb", "8j", 0.1239, 0.4038, 0.1416], ["Cl", "4g", 0, 0.2718, 0], ["Cl", "4i", 0.2031, 0, 0.6658], ["Cl", "4i", 0.264, 0, 0.2973], ["Cl", "8j", 0.025, 0.3859, 0.3223], ["Cl", "8j", 0.2178, 0.2198, 0.6747], ["Cl", "8j", 0.2324, 0.1145, 0.988]], "relaxed_in": "r²SCAN", "starting_structure": "a calculated one from the Materials Cloud three-dimensional crystals database, as copied in the data set Massive Atomic Diversity"}, "ground_state": {"method": "r²SCAN", "program": "dft", "energy_above_hull_meV_per_atom": 0, "band_gap_eV": 1.07, "magnetic_order": "none"}, "notes_on_the_results": {"notes": ["With 2% less and more volume (steps of 0.02 in ln V), and the shape and atoms relaxed, the pressure changes by +0.28 and −0.22 GPa, which is a bulk modulus of 12.5 GPa. Each 1% of volume changes a by 0.52%, b by 0.14% and c by 0.21%, and the angles too.", "The r²SCAN gap changes by −13 meV when squeezed and by +14 meV when stretched, so dE/d ln V is 0.67 eV and dE/dP is −54.0 meV per GPa.", "The least direct gap changes by −14 meV when squeezed and by +14 meV when stretched, so its dE/d ln V is 0.71 eV and its dE/dP is −57.2 meV per GPa.", "A slope of under 1 eV in the volume is within the method's error, so even its sign is unsure.", "The remaining notes are on the crystal's structure and ground state.", "At its size, the gap in r²SCAN is typically 20 to 40% too narrow, by our tests, and can be under half the real one."]}, "run_times": {"this_property": ["r²SCAN relaxation in a fixed cell, 9 runs (28 atoms, 60 k-points): from 18 s (1 step) to 48 s (5 steps) on 16 vCPUs (AMD EPYC), summing to 5.4 min.", "r²SCAN single point with band energies, 3 runs (28 atoms, bands at 48 k-points): from 13 s (16 k-points) to 19 s (18 k-points) on 16 vCPUs (AMD EPYC), summing to 51 s.", "Together these used 99 vCPU-minutes."]}}